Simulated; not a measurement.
{"material": "amorphous Ge₂₇Se₅₀S₂₃", "family": "selector and phase-change alloys", "design": {"base": "Se", "second": "S", "second_percent": 23, "third": "Ge", "third_percent": 27, "fourth": null, "fourth_percent": 0}, "nominal_atomic_percent": {"Ge": 27.0, "S": 23.0, "Se": 50.0}, "method": "One cell of this glass, which learned potentials quenched from the melt and DFT then relaxed. One cell's values scatter about the glass's. The melts were cooled under a load, which was chosen to bring six trial glasses near their measured densities. So fast a quench leaves more disorder than a real glass has, and the composition may really crystallise or unmix. VASP then calculated the cells in r²SCAN+rVV10 at one k-point, without spin. A cell counts as relaxed if no force is over 0.15 eV/Å. A learned potential proposes how the ions follow a strain or a field, and directions in which it slides are pinned. That can leave one cell's modulus a fifth too high. The moduli are Voigt's averages, an upper bound. Neighbours are counted within 0.4 Å of the sum of their covalent radii but not across four-membered rings, and their means are over the atoms. The mean bond length averages each kind of bond's median. The formation energy is from the elements' crystals and molecules, whose runs had their own cutoff and k-meshes, with no correction. The electrons' responses are plain r²SCAN's. The spectrum is of independent electrons on a finer mesh, with the empty bands raised by HSE06's shift. Tauc's line is fitted where α is 100,000 to 400,000 per cm. The index is at 1550 nm, from that spectrum alone. The index leaves out the defects' absorption, below the Tauc gap or under 0.25 eV in r²SCAN. A nearly gapless cell's index can be a fifth from the others'.", "check_against_measurements": {"summary": "Against measurements on chalcogenide films and glasses, this method's mean error, and its root-mean-square error in a change, were: density 3% low and 4% (32 cases, and 1 with no value); Young's modulus 14% low and 20% (32 cases); index 7% high and 11% (18 cases); dielectric constant κ 4% high and 24% (8 cases, and 2 with no value); Tauc gap 22% low and 29% (27 cases). Over amorphous materials of all sorts, they were 1% high and 2% for 50 bond lengths, and 1% high and 13% for 53 coordination numbers. Between like materials the Tauc gap did no better than predicting no change. There were too few cases to judge dielectric constant κ. No formation energy or thermal conductivity was compared.", "properties": {"density": {"bar": "met", "least_change_taken_as_resolved": "10%"}, "Young's modulus": {"bar": "missed, with an error in a change of 20%, against a bar of 13% and 44% for predicting no change", "least_change_taken_as_resolved": "22%"}, "refractive index": {"bar": "missed, with an error in a change of 11%, against a bar of 3.5% and 22% for predicting no change", "least_change_taken_as_resolved": "13%"}, "mean bond length": {"bar": "missed, with an error in a change of 2.7% among films, against a bar of 2% and 22% for predicting no change", "least_change_taken_as_resolved": "4%"}, "mean coordination number": {"bar": "missed, with an error in a change of 13% (15% among films), against a bar of 10% and 69% for predicting no change", "least_change_taken_as_resolved": "17%"}}, "failed": {"Tauc gap, between like materials": "an error in a change of 29%, against a bar of 9% and 24% for predicting no change"}}, "atoms_in_the_cell": {"Ge": 27, "S": 23, "Se": 50}, "density_g_per_cm3": 3.679, "youngs_modulus_gpa": 15.243, "mean_coordination": 2.54, "mean_bond_length_angstrom": 2.323, "formation_energy_ev_per_atom": -0.195, "static_dielectric_constant": 6.653, "refractive_index": 2.273, "tauc_gap_ev": 2.149, "bulk_modulus_gpa": 11.93, "shear_modulus_gpa": 5.922, "electronic_dielectric_constant": 5.185, "hse06_gap_between_levels_at_gamma_ev": 2.461, "failures": [], "structure_from_the_learned_potential": {"cubic_cell_side_angstrom": 14.36, "positions_angstrom": {"Ge": [[11.134, 13.669, 3.578], [4.361, 0.5, 8.347], [5.392, 7.472, 14.178], [13.042, 5.728, 12.096], [3.044, 12.157, 2.657], [13.803, 13.577, 5.844], [0.933, 3.041, 11.512], [8.735, 11.26, 3.875], [7.721, 1.315, 8.952], [3.273, 3.642, 6.628], [1.498, 5.051, 3.548], [14.086, 9.16, 12.761], [5.897, 11.507, 2.998], [2.9, 0.748, 11.402], [7.454, 8.439, 11.334], [11.335, 11.454, 13.123], [1.106, 7.986, 7.113], [10.57, 4.165, 0.028], [9.638, 0.169, 10.998], [10.75, 0.492, 0.078], [9.605, 8.762, 6.086], [2.5, 9.655, 0.231], [9.409, 6.342, 8.283], [4.385, 4.796, 1.704], [12.106, 6.324, 5.855], [7.788, 4.773, 0.897], [0.393, 10.918, 6.69]], "S": [[12.511, 4.704, 4.334], [8.588, 3.854, 13.39], [5.489, 8.747, 12.349], [8.906, 10.86, 6.06], [8.989, 14.3, 13.153], [8.129, 2.279, 6.967], [12.307, 9.647, 14.027], [12.697, 11.75, 6.556], [7.328, 6.974, 0.834], [4.321, 8.853, 1.239], [1.502, 12.814, 6.253], [4.789, 12.315, 1.25], [3.07, 13.657, 9.732], [3.092, 2.944, 10.968], [2.521, 7.014, 3.373], [10.608, 5.039, 6.943], [9.375, 5.635, 10.4], [2.543, 3.66, 2.156], [2.749, 1.571, 7.236], [5.644, 1.916, 9.516], [11.813, 14.056, 10.749], [1.093, 7.996, 14.083], [9.233, 2.254, 10.305]], "Se": [[9.754, 4.685, 2.204], [0.649, 0.764, 12.177], [3.312, 5.189, 8.474], [3.594, 1.533, 0.21], [7.258, 6.106, 10.829], [6.203, 3.314, 1.836], [12.403, 13.174, 0.012], [1.23, 10.959, 1.753], [0.674, 11.251, 12.076], [13.691, 5.674, 2.755], [2.421, 14.348, 3.263], [10.831, 11.43, 2.856], [4.61, 6.359, 3.51], [0.874, 9.222, 5.112], [7.461, 9.991, 9.543], [4.617, 11.245, 7.743], [11.526, 6.255, 13.813], [5.561, 13.318, 7.005], [1.143, 3.947, 5.58], [9.381, 8.717, 12.692], [8.213, 13.409, 9.466], [4.474, 0.071, 13.0], [10.255, 14.01, 5.793], [12.174, 4.23, 10.457], [6.386, 1.762, 5.723], [7.359, 13.175, 3.809], [5.342, 11.006, 9.914], [14.276, 3.794, 9.523], [4.114, 5.549, 13.82], [0.978, 9.805, 8.671], [11.505, 8.336, 4.725], [1.701, 0.44, 1.06], [0.51, 4.642, 13.181], [7.405, 9.725, 2.676], [3.349, 7.097, 7.137], [4.087, 10.905, 4.38], [9.865, 0.833, 2.247], [7.902, 7.201, 5.414], [13.458, 14.083, 3.541], [5.25, 3.776, 5.268], [13.668, 6.527, 7.632], [13.385, 1.072, 7.23], [7.174, 6.498, 7.536], [10.255, 8.535, 8.348], [11.811, 11.851, 10.772], [12.06, 2.397, 13.893], [11.347, 1.669, 6.188], [2.926, 10.761, 12.536], [9.014, 10.973, 13.348], [13.536, 7.755, 10.93]]}}, "structure_relaxed_by_dft": {"cubic_cell_side_angstrom": 14.423, "positions_angstrom": {"Ge": [[11.18, 13.602, 3.487], [4.369, 0.537, 8.415], [5.401, 7.489, 14.199], [13.088, 5.733, 12.118], [3.013, 12.186, 2.69], [13.882, 13.654, 5.757], [0.934, 3.026, 11.563], [8.74, 11.244, 3.947], [7.739, 1.341, 9.009], [3.32, 3.698, 6.718], [1.547, 5.15, 3.628], [14.133, 9.18, 12.814], [5.866, 11.512, 3.094], [2.942, 0.751, 11.482], [7.516, 8.494, 11.423], [11.371, 11.494, 13.155], [1.078, 8.033, 7.118], [10.59, 4.149, 14.42], [9.695, 0.18, 11.013], [10.784, 0.47, 0.026], [9.659, 8.808, 6.219], [2.518, 9.702, 0.189], [9.521, 6.376, 8.439], [4.385, 4.841, 1.708], [12.139, 6.364, 5.942], [7.791, 4.787, 0.872], [0.362, 10.993, 6.687]], "S": [[12.58, 4.794, 4.368], [8.594, 3.834, 13.433], [5.466, 8.707, 12.321], [8.977, 10.922, 6.148], [9.026, 14.358, 13.163], [8.178, 2.225, 6.987], [12.375, 9.716, 14.098], [12.741, 11.882, 6.561], [7.344, 6.996, 0.796], [4.336, 8.879, 1.2], [1.506, 12.88, 6.239], [4.795, 12.35, 1.326], [3.113, 13.716, 9.806], [3.104, 2.954, 11.029], [2.594, 7.107, 3.43], [10.661, 5.059, 7.032], [9.526, 5.707, 10.578], [2.527, 3.73, 2.188], [2.757, 1.615, 7.293], [5.663, 1.998, 9.531], [11.867, 14.053, 10.79], [1.074, 8.033, 14.158], [9.292, 2.284, 10.326]], "Se": [[9.772, 4.701, 2.176], [0.701, 0.762, 12.301], [3.343, 5.295, 8.535], [3.703, 1.505, 0.261], [7.395, 6.143, 10.962], [6.221, 3.368, 1.9], [12.442, 13.216, 14.393], [1.227, 11.025, 1.681], [0.662, 11.274, 12.152], [13.801, 5.825, 2.865], [2.408, 14.386, 3.298], [10.801, 11.351, 2.835], [4.684, 6.44, 3.466], [0.797, 9.264, 5.113], [7.547, 10.077, 9.664], [4.679, 11.346, 7.842], [11.559, 6.227, 13.848], [5.588, 13.411, 7.079], [1.199, 4.029, 5.655], [9.409, 8.771, 12.834], [8.209, 13.491, 9.533], [4.54, 0.06, 13.062], [10.252, 14.187, 5.616], [12.224, 4.216, 10.492], [6.415, 1.786, 5.745], [7.37, 13.172, 3.866], [5.433, 11.127, 10.014], [14.303, 3.683, 9.555], [4.146, 5.54, 13.861], [0.962, 9.87, 8.668], [11.523, 8.372, 4.806], [1.768, 0.457, 1.074], [0.506, 4.669, 13.198], [7.354, 9.693, 2.822], [3.325, 7.147, 7.111], [4.016, 10.925, 4.444], [9.902, 0.736, 2.192], [7.992, 7.199, 5.586], [13.531, 13.937, 3.412], [5.279, 3.819, 5.333], [13.751, 6.532, 7.684], [13.338, 1.181, 6.991], [7.267, 6.562, 7.744], [10.391, 8.581, 8.459], [11.747, 11.855, 10.784], [12.086, 2.395, 13.924], [11.519, 1.744, 5.627], [2.913, 10.718, 12.5], [9.048, 11.031, 13.47], [13.538, 7.785, 10.979]]}}, "run_times": ["melt and quench on a learned NEP in LAMMPS, and an anneal on PET-MAD-S 1.6, 6 runs (100 atoms): 757 to 794 s each on 4 vCPUs (Intel Xeon).", "r²SCAN+rVV10 relaxation in VASP, 6 runs (100 atoms): 533 to 3,164 s each on 16 vCPUs (AMD EPYC, Intel Xeon).", "r²SCAN response to a field in VASP, 4 runs (100 atoms): 1,099 to 3,810 s each on 16 vCPUs (AMD EPYC, Intel Xeon).", "r²SCAN+rVV10 force constants in VASP, 4 runs (100 atoms): 604 to 1,057 s each on 16 vCPUs (AMD EPYC, Intel Xeon).", "r²SCAN+rVV10 elastic constants in VASP, 6 runs (100 atoms): 1,010 to 2,353 s each on 16 vCPUs (AMD EPYC, Intel Xeon).", "HSE06 levels in VASP, 4 runs (100 atoms): 175 to 291 s each on 16 vCPUs (AMD EPYC, Intel Xeon).", "r²SCAN optical spectrum in VASP, 4 runs (100 atoms): 605 to 1,133 s each on 16 vCPUs (AMD EPYC, Intel Xeon)."]}